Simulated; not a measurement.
{"property": "how strain changes a hop's barrier", "host": "zinc-blende GaP", "formula": "GaP", "defect": "an interstitial Pt", "symbol": "Pt_i", "method": "Plane-wave PAW DFT, in a supercell of 256 sites with one k-point away from Γ, Gaussian smearing of 0.01 eV and no symmetry, at 0 K and without vibrations, dispersion or spin–orbit coupling. The starts are the lowest form and the highest saddle of the lowest path for long-range travel that a search with elastic bands had found in r²SCAN, without strain and with an older build. r²SCAN relaxed the atoms to 0.005 eV/Å without strain, and to 0.01 at each strain of the series. The saddle, to twice those forces, came from a minimum-mode search that tested its curvature and order once but not its ends, and was mostly followed by relaxations across that mode and our own Newton steps along it. HSE06, PBEsol and DD-r²SCAN each moved the atoms again, without strain. Each method has its own lattice and elastic constants, and its cutoff's middle is 570 eV in r²SCAN, 390 eV in HSE06, 390 eV in PBEsol and 570 eV in DD-r²SCAN. DD-r²SCAN is a dielectric-dependent global hybrid on r²SCAN, whose 10.7% of exact exchange is the inverse of r²SCAN's optical permittivity. Each relaxed cell was searched for lower electronic states. A strained one starts from the unstrained structure and magnetic order, so another form may come lower under strain. Dipoles come from the stress less the perfect supercell's, averaged over the defect's own symmetry.", "known_error": "This kind missed its check against measurements. The main methods missed five measured migration volumes, all small, by 93% of their mean size on average. Only one was in a host with a gap, germanium, where r²SCAN has the right sign but over twice the size. No saddle's anisotropy was checked. A migration volume can depend on the supercell's size, mostly in oxides and Ge. In r²SCAN a larger supercell changed 13 of 77 migration volumes by over 10% and 0.5 Å³, with a median of 19% among those. Ten of them were among the 32 in oxides, and two among the five in Ge.", "definitions": "Strain and stress are positive in tension. The conventional cell's a lies along x and its b in the plane of x and y, and tensors are listed as xx, yy, zz, yz, xz and xy. The elastic dipole is minus the formation energy's slope in the strain, with the atoms' chemical potentials fixed. The relaxation volume is that energy's slope in the pressure, where 1 Å³ is 6.24 meV/GPa. It's the crystal's change of volume at a fixed number of sites. An atom's listed neighbours are only its nearest, and may leave out bonds that are over about a tenth longer. The barrier is the saddle's energy over the lowest form's, which needn't lie beside it, and leaves out the defect's formation. The migration dipole is the saddle's less the mean over the lowest form's orientations, and a positive migration volume means that pressure raises the barrier. Under biaxial strain the crystal is a film on the named plane with a free face, and under uniaxial stress a bar along the named direction with free sides, both by linear elasticity. Slopes are for the printed orientation under each equivalent plane or direction. The series takes at each sign the one that lowers the energy most, as if the defect could turn, and does so for the form and the saddle separately, so it gives the easiest copy of this hop, which needn't be enough for long-range travel. The barrier's slopes hold only while a strain splits the lowest form's orientations by less than kT.", "notes": ["This charge needn't be the stable one at a given Fermi level.", "At a biaxial strain of +2% in r²SCAN, the lowest form may have changed its form, as an atom moved 0.32 Å.", "HSE06 has no value for the saddle, since an atom moved 0.36 Å from r²SCAN's structure.", "At a biaxial strain of -2% in r²SCAN, the saddle may have changed its form, as an atom moved 0.38 Å and its energy is 16 meV lower than the stresses account for."], "host_crystal": {"space_group": "F-43m", "a_b_c_Å": {"r²SCAN": [5.452, 5.452, 5.452], "HSE06": [5.465, 5.465, 5.465], "PBEsol": [5.438, 5.438, 5.438], "DD-r²SCAN": [5.444, 5.444, 5.444]}, "volume_per_atom_Å3": {"r²SCAN": 20.26, "HSE06": 20.4, "PBEsol": 20.1, "DD-r²SCAN": 20.17}, "bulk_modulus_GPa": {"r²SCAN": 88, "HSE06": 88, "PBEsol": 85, "DD-r²SCAN": 91}, "elastic_constants_in_r²SCAN_GPa": {"C11": 142, "C12": 61, "C44": 73}, "band_gap_eV": {"r²SCAN": 1.85, "HSE06": 2.27, "PBEsol": 1.46, "DD-r²SCAN": 2.35}, "gap_under_pressure_meV_per_GPa": {"r²SCAN": -19.1, "HSE06": -20.1, "PBEsol": -21.1, "DD-r²SCAN": -18.0}}, "lowest_form": {"charge": 0, "net_spin_μB": 0, "structure_in_r²SCAN": {"point_group_within_0.04_Å": "3m", "in_words": "One Pt lies between the sites, with 3 P at 2.38 to 2.39 Å and 3 Ga at 2.47 Å.", "nearest_atoms_Å": ["Pt 0.00 0.00 0.00", "P 2.07 -0.84 -0.84", "P -0.84 2.07 -0.83", "P -0.84 -0.84 2.07", "Ga 0.60 0.60 -2.32", "Ga 0.60 -2.32 0.60", "Ga -2.32 0.60 0.60"]}, "Bader_charges_and_volumes_in_r²SCAN": "Pt -0.57 e and 20.7 Å³; the perfect host's Ga +0.92 e and 14.7 Å³; the perfect host's P -0.92 e and 25.8 Å³", "elastic_dipole_eV": {"r²SCAN": [9.2, 9.2, 9.2, -0.2, -0.2, -0.2], "HSE06": [8.9, 8.9, 8.9, -0.2, -0.2, -0.2], "PBEsol": [8.4, 8.4, 8.4, -0.2, -0.2, -0.2], "DD-r²SCAN": [9.3, 9.3, 9.3, -0.2, -0.2, -0.2]}, "relaxation_volume_Å3": {"r²SCAN": 16.8, "HSE06": 16.2, "PBEsol": 15.9, "DD-r²SCAN": 16.5}}, "saddle": {"charge": 0, "net_spin_μB": 0, "structure_in_r²SCAN": {"point_group_within_0.04_Å": "m", "in_words": "One Pt lies between the sites, with 1 P at 2.31 Å, 1 Ga at 2.33 Å, 1 Ga at 2.55 Å, 2 P at 2.67 Å and 2 Ga at 2.73 Å. One Ga has 1 P at 2.23 Å, 1 Pt at 2.33 Å and 2 P at 2.40 Å, and lies 0.59 Å from a site of Ga, which in the perfect crystal has 4 neighbours at a mean 2.36 Å.", "nearest_atoms_Å": ["Ga 0.78 0.35 -0.78", "Pt -0.78 -0.35 0.78", "P 1.89 1.94 -1.89", "P -1.11 1.91 1.11", "P 1.81 -0.97 0.95", "P -0.95 -0.97 -1.81", "Ga -2.49 0.48 2.49", "Ga -2.35 -2.30 -0.32", "Ga 0.32 -2.30 2.35"]}, "Bader_charges_and_volumes_in_r²SCAN": "Pt -0.51 e and 20.7 Å³; Ga +0.89 e and 14.9 Å³", "elastic_dipole_eV": {"r²SCAN": [9.5, 9.4, 9.5, 0.2, -4.7, -0.2], "PBEsol": [7.5, 8.2, 7.5, -1.6, -2.8, 1.6], "DD-r²SCAN": [8.4, 9.3, 8.4, -0.5, -3.2, 0.5]}, "relaxation_volume_Å3": {"r²SCAN": 17.3, "PBEsol": 14.6, "DD-r²SCAN": 15.3}}, "hop": {"largest_moves_between_its_ends": "Pt by (-1.6, 0.0, -1.6) Å", "barrier_eV": {"r²SCAN": 0.79, "PBEsol": 0.66, "DD-r²SCAN": 0.83}, "migration_dipole_eV": {"r²SCAN": [0.3, 0.1, 0.3, 0.2, -4.7, -0.2], "PBEsol": [-0.9, -0.2, -0.9, -1.6, -2.8, 1.6], "DD-r²SCAN": [-0.9, -0.1, -0.9, -0.5, -3.2, 0.5]}, "migration_volume_Å3": {"r²SCAN": 0.4, "PBEsol": -1.3, "DD-r²SCAN": -1.1}, "slopes_of_the_barrier": {"meV_per_%_of_biaxial_strain": {"(0 0 1), (1 0 0)": {"r²SCAN": -2, "PBEsol": 3, "DD-r²SCAN": 2}, "(0 1 0)": {"r²SCAN": -4, "PBEsol": 17, "DD-r²SCAN": 18}}, "meV_per_%_of_strain_under_uniaxial_stress": {"[1 1 0], [0 1 -1]": {"r²SCAN": 1, "PBEsol": -14, "DD-r²SCAN": -4}, "[1 -1 0], [0 1 1]": {"r²SCAN": -3, "PBEsol": 17, "DD-r²SCAN": 6}, "[1 0 -1]": {"r²SCAN": -50, "PBEsol": -20, "DD-r²SCAN": -24}, "[1 0 1]": {"r²SCAN": 46, "PBEsol": 37, "DD-r²SCAN": 42}}}, "classical_rates_with_an_assumed_prefactor_of_1e13_per_s": {"at_400_°C": {"log10_of_hops_per_s": {"r²SCAN": 7.1, "PBEsol": 8.0, "DD-r²SCAN": 6.8}, "factor_at_1_GPa_of_pressure": {"r²SCAN": 0.96, "PBEsol": 1.1, "DD-r²SCAN": 1.1}, "range_of_the_methods_in_decades": 1.2}}}, "agreement_of_the_methods": "Each of the defect's volumes and slopes has 3 to 4 methods. Of the 8 that aren't close to zero, they differ on the sign of 4 (the migration volume, the biaxial slope for the barrier on (0 1 0), the uniaxial slope for the barrier on [1 1 0] and the uniaxial slope for the barrier on [1 -1 0]), and their range is a median 85% of the largest size.", "series_in_r²SCAN": {"hydrostatic_pressure": {"volume_change_%": [-1.5, 0.0, 1.5], "pressure_GPa": [1.36, 0.0, -1.27], "lowest_form": {"change_in_formation_energy_meV": [142, 0, -135], "mean_distance_from_Pt_to_its_3_nearest_P_Å": [2.377, 2.385, 2.394]}, "saddle": {"change_in_formation_energy_meV": [137, 0, -140], "mean_distance_from_Pt_to_its_1_nearest_P_Å": [2.36, 2.306, 2.301]}, "barrier_eV": [0.788, 0.793, 0.788]}, "biaxial_strain_on_(0 0 1)_unless_another_is_named": {"strain_%": [-2.0, -1.0, 0.0, 1.0, 2.0], "stress_GPa": [-3.24, -1.56, 0.0, 1.46, 2.82], "volume_change_per_unit_strain": 1.15, "lowest_form": {"change_in_formation_energy_meV": [197, 100, 0, -118, -248], "mean_distance_from_Pt_to_its_3_nearest_P_Å": [2.396, 2.391, 2.385, 2.419, 2.437]}, "saddle": {"plane": ["(0 0 1)", "(0 0 1)", null, "(0 1 0)", "(0 1 0)"], "change_in_formation_energy_meV": [169, 103, 0, -117, -245], "mean_distance_from_Pt_to_its_1_nearest_P_Å": [2.359, 2.303, 2.306, 2.291, 2.284]}, "barrier_eV": [0.766, 0.797, 0.793, 0.794, 0.795]}, "uniaxial_stress_along_[1 1 0]_unless_another_is_named": {"strain_%": [-1.0, 0.0, 1.0], "stress_GPa": [-1.52, 0.0, 1.45], "volume_change_per_unit_strain": 0.56, "lowest_form": {"direction": ["[1 1 0]", null, "[1 -1 0]"], "change_in_formation_energy_meV": [42, 0, -53], "mean_distance_from_Pt_to_its_3_nearest_P_Å": [2.391, 2.385, 2.39]}, "saddle": {"direction": ["[1 0 1]", null, "[1 0 -1]"], "change_in_formation_energy_meV": [5, 0, -108], "mean_distance_from_Pt_to_its_1_nearest_P_Å": [2.303, 2.306, 2.29]}, "barrier_eV": [0.755, 0.793, 0.739]}}, "run_times": ["r²SCAN relaxation and search for lower states of the perfect supercell, in the DFT code (256 atoms): 223 s on 32 vCPUs (AMD EPYC).", "r²SCAN relaxation and search for lower states, in the DFT code (257 atoms): 669 s on 32 vCPUs (Intel Xeon 6975P-C).", "r²SCAN relaxations and searches for lower states under strain of the perfect supercell, in the DFT code, 7 runs (256 atoms): 277 to 584 s each on 32 vCPUs (AMD EPYC).", "r²SCAN relaxations and searches for lower states under strain, in the DFT code (257 atoms): 4,921 s on 32 vCPUs (AMD EPYC 9755).", "r²SCAN saddle search and search for lower states, in the DFT code (257 atoms): 2,070 s on 32 vCPUs (AMD EPYC 9755).", "r²SCAN saddle searches and searches for lower states under strain, in the DFT code (257 atoms): 7,276 s on 32 vCPUs (Intel Xeon 6975P-C).", "HSE06 relaxation and search for lower states of the perfect supercell, in the DFT code (256 atoms): 56 s on one H200.", "HSE06 relaxation and search for lower states, in the DFT code (257 atoms): 65 s on one H100.", "HSE06 saddle search and search for lower states, in the DFT code (257 atoms): 217 s on one H100.", "PBEsol relaxation and search for lower states of the perfect supercell, in the DFT code (256 atoms): 196 s on 16 vCPUs (AMD EPYC).", "PBEsol relaxation and search for lower states, in the DFT code (257 atoms): 326 s on 16 vCPUs (Intel Xeon 6975P-C).", "PBEsol saddle search and search for lower states, in the DFT code (257 atoms): 1,870 s on 16 vCPUs (Intel Xeon 6975P-C).", "DD-r²SCAN relaxation and search for lower states of the perfect supercell, in the DFT code (256 atoms): 99 s on one H200.", "DD-r²SCAN relaxation and search for lower states, in the DFT code (257 atoms): 130 s on one H100.", "DD-r²SCAN saddle search and search for lower states, in the DFT code (257 atoms): 423 s on one H100."]}